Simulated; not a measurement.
{"formula": "Ba2MgWO6", "space_group": "Fm-3m", "property": "the electronic and static permittivities, Born charges and optical vibrations at Γ", "method": {"name": "the dielectric response, starting from the crystal as relaxed in r²SCAN+D4", "program": "our DFT code", "run_in": "r²SCAN+D4", "as_run": ["Our DFT code calculated the response to a field by perturbation theory in r²SCAN, and the vibrations at Γ from displacements in r²SCAN+D4, for the relaxed crystal."], "by_quantity": ["birefringence: r²SCAN, of the electrons alone, at long wavelengths; in size", "electronic permittivity: r²SCAN", "refractive index: r²SCAN, of the electrons alone, at long wavelengths"], "in_general": "Perturbation theory gives the electronic permittivity and, except in most magnets, the Born charges. Where it can't take the ground state's functional, another stands in. Harmonic vibrations give the ions' part. Against measurements, r²SCAN's electronic permittivity was typically 5% off (HSE06's 2%), at worst 31% high or 66% low, and the top frequency 3%. Across 120 crystals, r²SCAN's static permittivity was typically 4% off below 20, and 21% above. Our DFT code gives the electrons' response and force constants. A repeat uses VASP. Our own scripts take slopes where runs give only forces or Berry phases, impose symmetry and sum rules, find the modes, and apply Gonze and Lee's formulas."}, "notes": ["Our DFT code calculated the response to a field by perturbation theory in r²SCAN, and the vibrations at Γ from displacements in r²SCAN+D4, for the relaxed crystal."], "structure": {"cell": {"a": 8.094}, "sites": [["Ba", "8c", 0.25, 0.25, 0.25], ["Mg", "4a", 0, 0, 0], ["W", "4b", 0.5, 0.5, 0.5], ["O", "24e", 0.2616, 0, 0]], "relaxed_in": "r²SCAN+D4", "starting_structure": "a measured one from the Crystallography Open Database"}, "values": {"electronic_permittivity": "4.23 (in r²SCAN)", "static_permittivity": 20.2, "refractive_index": "2.057 (in r²SCAN)", "birefringence": "0 (in r²SCAN)", "lowest_optical_vibration_at_Γ_in_cm⁻¹": 124, "highest_vibration_at_Γ_without_the_longitudinal_shift_in_cm⁻¹": 816, "highest_vibration_at_Γ_with_the_longitudinal_shift_in_cm⁻¹": 816}, "notes_on_the_results": {"notes": ["Electronic permittivity ε∞, with the ions held: 4.23. Well below the gap and above the vibrations, the mean gives a refractive index of 2.057.", "Born charges in e, as means over directions: Ba +2.79, Mg +2.88, W +6.54, O −2.50 (principal values −3.67, −1.92 and −1.92).", "Static permittivity, with the ions free and the cell held: 20.2. Of the 15.9 that the ions add to the mean, 9.09 comes from the vibration at 290 cm⁻¹ (kinetic energy 46% O and 46% Mg) and 5.55 from that at 139 cm⁻¹ (52% Ba, 29% W and 17% O). The polar vibrations' mean frequency, weighted by what each adds and taken over inverse squares, is 199 cm⁻¹.", "Optical vibrations at Γ, without the longitudinal shift, in cm⁻¹: 124 (×3), 139* (×3), 146 (×3), 273 (×3), 290* (×3), 329* (×3), 443 (×3), 563 (×2), 597* (×3), 816. Those marked * are infrared-active. The lowest one's kinetic energy is 100% Ba, and the highest one's 100% O. With the field that a long polar wave brings, the polar vibrations reach 708 cm⁻¹ at most, so the highest frequency is still the 816 of one that isn't polar."]}, "run_times": {"this_calculation": ["Our DFT code, r²SCAN+D4 finite-difference Γ-point phonons with their ground state (10 atoms, 4×4×4 k-mesh): 59 s on 4 vCPUs (AMD EPYC).", "Our DFT code, r²SCAN DFPT permittivity and Born charges with their ground state (10 atoms, 4×4×4 k-mesh, 4×4×4 k-mesh for the field's response in a reduced basis): 66 s on 4 vCPUs (AMD EPYC).", "Together these used 8.3 vCPU-minutes."]}}